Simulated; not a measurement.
{"formula": "LaSbO4", "space_group": "P2_1/c", "property": "electric field gradients and quadrupole couplings", "method": {"name": "r²SCAN", "program": "our DFT code", "known_error": "In our tests on 74 crystals, 83 quadrupole couplings of various elements lay typically 10% from the measured ones, and within 25% four times in five, though small ones can be far off."}, "notes": ["The gradients are for atoms at rest. Vzz is the tensor's principal value of largest size. A coupling is the size of eQVzz/h, for the isotope's tabulated quadrupole moment Q (Stone, IAEA, INDC(NDS)-0833, 2021). A site's number counts its element's sites in the structure's order.", "Spin–orbit coupling is left out, which can move the gradients at and beside Sb. In our tests it moved some heavy elements' by next to nothing, and Bi's in Bi₂Se₃ by over half.", "The remaining notes are on the crystal's structure and ground state.", "The gap in r²SCAN is typically 20 to 30% too narrow, by our tests."], "caution": "Some of these results are doubtful; see the notes after them.", "structure": {"cell": {"a": 5.421, "b": 5.095, "c": 13.672, "beta": 109.52}, "sites": [["La", "4e", 0.1553, 0.1994, 0.1638], ["Sb", "4e", 0.4189, 0.2485, 0.4306], ["O", "4e", 0.0877, 0.1244, 0.333], ["O", "4e", 0.2563, 0.5638, 0.4722], ["O", "4e", 0.3632, 0.0714, 0.5552], ["O", "4e", 0.4948, 0.1045, 0.8136]], "relaxed_in": "r²SCAN", "starting_structure": "a calculated one from the Materials Project"}, "values": {"sites": {"La": {"Vzz_1e21_V_per_m2": 10.5, "asymmetry": 0.86, "isotope": "139La", "quadrupole_coupling_size_MHz": 52.3, "highest_NQR_line_MHz": 10.3}, "Sb": {"Vzz_1e21_V_per_m2": 3.67, "asymmetry": 0.82, "Vzz_axis": "towards a neighbouring O", "isotope": "121Sb", "quadrupole_coupling_size_MHz": 48.2, "highest_NQR_line_MHz": 13.1}, "O1": {"Vzz_1e21_V_per_m2": 8.34, "asymmetry": 0.23, "isotope": "17O", "quadrupole_coupling_size_MHz": 5.16, "highest_NQR_line_MHz": 1.53}, "O2": {"Vzz_1e21_V_per_m2": -7.17, "asymmetry": 0.9, "isotope": "17O", "quadrupole_coupling_size_MHz": 4.44, "highest_NQR_line_MHz": 1.19}, "O3": {"Vzz_1e21_V_per_m2": -8.05, "asymmetry": 0.79, "isotope": "17O", "quadrupole_coupling_size_MHz": 4.98, "highest_NQR_line_MHz": 1.36}, "O4": {"Vzz_1e21_V_per_m2": 8.81, "asymmetry": 0.06, "isotope": "17O", "quadrupole_coupling_size_MHz": 5.45, "highest_NQR_line_MHz": 1.63}}}, "ground_state": {"method": "r²SCAN", "program": "our DFT code", "energy_above_hull_meV_per_atom": 0, "magnetic_order": "none"}, "notes_on_the_results": {"notes": ["By Löwdin's projections, Sb's p orbital along the axis of Vzz holds 0.59 electrons, and the two across it 0.59 each on average. These counts move charge from anions to cations, so they compare only between sites with like neighbours, and to about 0.03 electron. In our tests an imbalance of under 0.2 electron followed the gradient poorly.", "Where the asymmetry is near 1, Vzz's sign and axis say little.", "The remaining notes are on the crystal's structure and ground state.", "Only estimates put some other structures of this formula higher, so one may still be lower. They rest partly on a stored DFT result in ABINIT's r²SCAN, shifted by a fit to the scale of our DFT code's r²SCAN, and partly on a structure that a learned potential relaxed, and DFT didn't."]}, "run_times": {"this_property": ["Our DFT code, r²SCAN single point with electric field gradients (24 atoms, 100 k-points): 9 s on 16 vCPUs (AMD EPYC).", "Our DFT code, r²SCAN single point (24 atoms, 100 k-points): 12 s on 16 vCPUs (AMD EPYC).", "Together these used 5.6 vCPU-minutes."]}}